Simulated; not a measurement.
{"formula": "ZnCrP2O7", "space_group": "P-1", "property": "electronic permittivity and Born charges", "method": {"name": "HSE06 perturbation theory, with the ions held, on the structure from r²SCAN+U (U = 1 eV on Cr), in its magnetic order", "program": "dft", "known_error": "In our tests of HSE06 on 15 magnetic insulators, beside four in which it gave no value or didn't finish, the electronic permittivity was typically 6% from the measured one, and no crystal's mean error was much over 10%, except in two compounds of Eu, whose values were 20 and 51% too high."}, "notes": ["The indices and the reflectance, at normal incidence, hold well below the gap and above the vibrations, and the polarisability is by Clausius and Mossotti's relation. A single permittivity is a mean over directions, and the single index and the reflectance follow from the mean electronic permittivity. The principal indices are listed lowest first, and the birefringence is their spread.", "Tensors have x along a and y in the plane of a and b, and a Born tensor is that of the atom at its site's listed position, with a row for each direction of the field. An element's sites are numbered in the structure's order.", "The structure's stability wasn't tested in HSE06.", "The remaining notes are on the crystal's structure and ground state.", "In our tests on oxides, the gap in r²SCAN with a U missed measured ones by 0.5 eV on average, and was about as often too wide as too narrow.", "r²SCAN+U can choose the wrong magnetic order, or give one to a crystal that really has none."], "caution": "The crystal's structure or ground state is in some doubt; see the notes after the results.", "values": {"electronic_permittivity": 2.97, "refractive_index": 1.72, "principal_refractive_indices": [1.704, 1.73, 1.734], "birefringence": 0.03, "reflectance_below_the_gap": 0.07, "electronic_polarisability_Å3_per_formula_unit": 11.6, "electronic_permittivity_tensor": [[2.98, 0, 0.04], [0, 3.0, 0.01], [0.04, 0.01, 2.93]], "born_charges_e": [{"site": "Zn", "mean": 2.54, "tensor": [[2.67, 0.03, 0.06], [-0.01, 2.5, 0.12], [0.05, 0.1, 2.45]]}, {"site": "Cr", "mean": 2.27, "tensor": [[2.35, 0.04, 0.34], [0.04, 2.51, 0.04], [0.36, 0, 1.96]]}, {"site": "P1", "mean": 3.83, "tensor": [[3.69, -0.3, -0.25], [0.01, 3.8, -0.05], [0.06, -0.03, 3.99]]}, {"site": "P2", "mean": 3.85, "tensor": [[3.78, 0.08, 0.1], [-0.11, 4.0, -0.13], [-0.19, -0.03, 3.78]]}, {"site": "O1", "mean": -1.78, "tensor": [[-2.01, -0.55, 0.32], [-0.58, -1.91, 0.01], [0.39, 0.09, -1.41]]}, {"site": "O2", "mean": -1.8, "tensor": [[-1.58, 0.42, -0.32], [0.35, -2.43, 0.41], [-0.35, 0.38, -1.39]]}, {"site": "O3", "mean": -1.8, "tensor": [[-1.51, 0.2, -0.31], [0.19, -2.51, 0.5], [-0.21, 0.45, -1.37]]}, {"site": "O4", "mean": -1.69, "tensor": [[-1.66, -0.76, -0.11], [-0.71, -2.27, -0.21], [-0.01, -0.19, -1.15]]}, {"site": "O5", "mean": -1.75, "tensor": [[-1.72, 0.18, -0.37], [0.19, -1.2, -0.05], [-0.45, -0.09, -2.33]]}, {"site": "O6", "mean": -1.94, "tensor": [[-2.03, 0.51, 1.12], [0.51, -1.33, -0.64], [1.03, -0.62, -2.45]]}, {"site": "O7", "mean": -1.74, "tensor": [[-1.97, 0.15, -0.58], [0.14, -1.16, 0], [-0.67, -0.04, -2.09]]}]}, "structure": {"cell": {"a": 5.427, "b": 6.427, "c": 7.469, "alpha": 80.75, "beta": 87.35, "gamma": 71.97}, "sites": [["Zn", "2i", 0.1729, 0.3446, 0.3558], ["Cr", "2i", 0.2185, 0.8413, 0.824], ["P", "2i", 0.2787, 0.8002, 0.3826], ["P", "2i", 0.3146, 0.3144, 0.9078], ["O", "2i", 0.1068, 0.6512, 0.4296], ["O", "2i", 0.1177, 0.0426, 0.3236], ["O", "2i", 0.1429, 0.5457, 0.8278], ["O", "2i", 0.1967, 0.136, 0.8911], ["O", "2i", 0.4044, 0.3086, 0.1004], ["O", "2i", 0.4197, 0.7226, 0.2022], ["O", "2i", 0.4706, 0.7779, 0.5294]], "relaxed_in": "r²SCAN+U (U = 1 eV on Cr)", "starting_structure": "a calculated one from the Materials Project"}, "ground_state": {"method": "r²SCAN+U", "program": "dft", "energy_above_hull_meV_per_atom": 28, "magnetic_order": "ferromagnetic", "kind_of_order_is_decided_in_this_method": false}, "notes_on_the_results": {"notes": ["The remaining notes are on the crystal's structure and ground state.", "The magnetic order is undecided, since the lowest states are too close to rank with confidence.", "The gap depends on the order: in r²SCAN+U and on the same k-points, another state, with opposed spins and no net moment, has a gap that is 0.20 eV wider."]}, "run_times": {"this_property": ["HSE06 single point (22 atoms, 18 k-points, spin-polarised): 2.7 min on 16 vCPUs (Intel Xeon).", "HSE06 DFPT permittivity and Born charges with their ground state (22 atoms, 18 k-points, further k-points of its own for the field's response, spin-polarised): 7.0 min on 32 vCPUs (Intel Xeon).", "Together these used 4.4 vCPU-hours."]}}